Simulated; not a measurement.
{"formula": "Y2Pd8As", "space_group": "P4/mmm", "property": "optical response and colour of a metal", "method": {"name": "r²SCAN", "program": "dft", "known_error": "In our tests on 21 metals, its reflectance near 633 nm missed the measured one by 4 percentage points in the median, but by 19 to 28 in copper, TiN and AuAl₂, and in an earlier test by 38 in VN."}, "notes": ["The spectrum is that of independent particles, without local fields or spin–orbit coupling. The free electrons' damping isn't calculated, but taken as 0.1 eV. The transitions between bands are smeared by 0.1 eV, and their lifetimes, which would smooth peaks and dips, are left out.", "A reflectance is a flat surface's at normal incidence, and the colour is that of its mirror reflection in daylight. They and ε are means over polarisations. The film is free-standing and has that mean ε, and the sunlight is AM1.5G. The sphere is far smaller than the wavelength, and a value for a range is a mean over photon energy.", "The lowest plasmon is taken as the first energy at which ε₁ rises through zero with an ε₂ under 2, or under 5 if that zero is sharp."], "values": {"unscreened_plasma_energy_of_free_electrons_eV": 3.17, "least_unscreened_plasma_energy_over_polarisations_eV": 1.64, "polarisation_of_plasmon_and_onset": "across c", "lowest_plasmon_eV": null, "interband_onset_eV": null, "reflectance_percent": {"450 nm": 52, "550 nm": 53, "633 nm": 55, "650 nm": 55}, "permittivity_at_633_nm": {"ε1": 4.5, "ε2": 26}, "interband_ε2": {"0.5 eV": 20, "0.75 eV": 25, "1 eV": 16, "1.25 eV": 23, "1.5 eV": 28, "2 eV": 25, "3 eV": 15, "5 eV": 8.5}, "colour_CIELAB": {"L*": 78, "a*": 2, "b*": 1, "C*": 3}, "sunlight_absorbed_by_an_opaque_piece_percent": 47, "daylight_through_a_10_nm_film_percent": 21, "width_of_hyperbolic_range_eV": 0.21, "absorption_of_a_small_sphere_in_water_um2_per_um3": {"400 to 700 nm": 13, "700 to 1350 nm": 3.9}, "mean_interband_ε2_from_800_to_2500_nm": 23}, "structure": {"cell": {"a": 4.092, "c": 11.147}, "sites": [["Y", "2g", 0, 0, 0.3193], ["Pd", "2e", 0, 0.5, 0.5], ["Pd", "2h", 0.5, 0.5, 0.3175], ["Pd", "4i", 0, 0.5, 0.1311], ["As", "1c", 0.5, 0.5, 0]], "relaxed_in": "r²SCAN", "starting_structure": "a guess, made by putting other elements into another crystal's structure, and relaxing or resizing it with learned potentials"}, "ground_state": {"method": "r²SCAN", "program": "dft", "energy_above_hull_meV_per_atom": 0, "magnetic_order": "none"}, "notes_on_the_results": {"notes": ["The free electrons' plasma energy is 3.17 eV (3.7 across c and 1.6 along c). The plasmon is given for light polarised across c, where the crystal conducts best. That polarisation's ε₁ first rises through zero at 0.75 eV, but with an ε₂ of 19 that is too damped to count as a plasmon. That polarisation has no plasmon up to 24 eV.", "Up to 8 eV, the mean ε₂ of the transitions between bands has a local peak of 29 at 1.4 eV. For light polarised across c, the ε₂ of the transitions between bands is already over 1 at 0.3 eV, the lowest energy that is looked at, so no onset is given.", "At 633 nm, by axis, ε is 1.2 + 30i across c and 11 + 19i along c. Depending on the polarisation, it reflects 59% across c and 48% along c, a contrast of 11 points.", "The absorption of a small sphere of it in water has no strong, clear peak between 0.5 and 5 eV, but rises to 61 μm² per μm³ by 5 eV. The sphere's plasmon needs ε₁ near −3.5 and a small ε₂.", "From 0.33 eV to 0.54 eV the crystal is hyperbolic: ε₁ is negative for one polarisation and positive for another, and in both larger in size than ε₂. The loss matters least at 0.44 eV, where ε is −50 + 33i across c and 39 + 27i along c. Its lower end is set by the positive ε₁, and just beyond it ε is 25 + 27i along c. Its upper end is set by the negative ε₁, and just beyond it ε is −23 + 23i across c."]}, "run_times": {"this_property": ["r²SCAN single point with independent-particle optics (11 atoms, 324 k-points, 162-point k-mesh for the optics, 197 bands, k·p interpolation between the k-points): 2.2 min on 4 vCPUs (AMD EPYC)."]}}